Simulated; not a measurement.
{"formula": "Li2SO4", "space_group": "Cmcm", "property": "electric field gradients and quadrupole couplings", "method": {"name": "r²SCAN", "program": "dft", "known_error": "In our tests on 74 crystals, 83 quadrupole couplings of various elements lay typically 10% from the measured ones, and within 25% four times in five, though small ones can be far off."}, "notes": ["The gradients are for atoms at rest. Vzz is the tensor's principal value of largest size. A coupling is the size of eQVzz/h, for the isotope's tabulated quadrupole moment Q (Stone, IAEA, INDC(NDS)-0833, 2021). A site's number counts its element's sites in the structure's order.", "The remaining notes are on the crystal's structure and ground state.", "A real form can lie above another if it is made at high pressure or temperature. DFT can also misrank two forms, as r²SCAN puts rutile above anatase, and hcp Co above bcc.", "The gap in r²SCAN is typically 20 to 30% too narrow, by our tests."], "structure": {"cell": {"a": 5.483, "b": 8.121, "c": 6.1}, "sites": [["Li", "4a", 0, 0, 0], ["Li", "4c", 0, 0.3271, 0.25], ["S", "4c", 0, 0.6467, 0.25], ["O", "8f", 0, 0.2484, 0.5535], ["O", "8g", 0.2181, 0.5369, 0.25]], "relaxed_in": "r²SCAN", "starting_structure": "a calculated one from the Materials Project"}, "values": {"sites": {"Li1": {"Vzz_1e21_V_per_m2": 0.099, "asymmetry": 0.63, "Vzz_axis": "at 87° to its shortest bond (to O)", "isotope": "7Li", "quadrupole_coupling_size_MHz": 0.096, "highest_NQR_line_MHz": 0.051}, "Li2": {"Vzz_1e21_V_per_m2": -0.21, "asymmetry": 0.07, "Vzz_axis": "along c", "isotope": "7Li", "quadrupole_coupling_size_MHz": 0.202, "highest_NQR_line_MHz": 0.101}, "S": {"Vzz_1e21_V_per_m2": -0.51, "asymmetry": 0.35, "isotope": "33S", "quadrupole_coupling_size_MHz": 0.857, "highest_NQR_line_MHz": 0.437}, "O1": {"Vzz_1e21_V_per_m2": 13.6, "asymmetry": 0.12, "isotope": "17O", "quadrupole_coupling_size_MHz": 8.43, "highest_NQR_line_MHz": 2.52}, "O2": {"Vzz_1e21_V_per_m2": 13.6, "asymmetry": 0.09, "isotope": "17O", "quadrupole_coupling_size_MHz": 8.43, "highest_NQR_line_MHz": 2.53}}}, "measured": ["Measured on Li2SO4 (P21/c): field gradient asymmetry 0.91 (for S, by solid-state NMR).", "Measured on Li2SO4 (P21/c): quadrupole coupling 0.877 MHz (for S, give or take 0.05, for ³³S, by solid-state NMR)."], "ground_state": {"method": "r²SCAN", "program": "dft", "energy_above_hull_meV_per_atom": 35, "magnetic_order": "none"}, "notes_on_the_results": {"notes": ["The remaining notes are on the crystal's structure and ground state.", "The crystal lies 35 meV per atom above another structure of this formula, a measured one (COD 2106816) in space group P2_1/c."]}, "run_times": {"this_property": ["r²SCAN single point with electric field gradients (14 atoms, 320 k-points): 9 s on 4 vCPUs (AMD EPYC)."]}}